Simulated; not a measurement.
{"title": "an adsorbed MoI₃ taking I from the terrace, and leaving as MoI₄, on Mo(110) with 4 I on the cell's terrace", "sort": "a metal adatom's uptake of a ligand, and its desorption", "process": "chemical etching, by neutral molecules or atoms in a vacuum, with no ions, light or solvent", "equation": "*MoI₃ + *I → MoI₄(g)", "notation": "A star marks an atom or group that is bound to the metal, and (g) one molecule in the gas. The adatom is written with every ligand that touches it, whether or not that also touches the terrace.", "surface": "Mo(110), with one Mo adatom as *MoI₃, and 4 further I on the terrace in each cell (3.6 per nm²). A learned potential relaxed 240 arrangements, and DFT 3 of the lowest that have just those ligands on the adatom, a further I near it and a whole terrace. The lowest that kept those ligands and the terrace in DFT is used, and another form may be lower.", "series": [{"series": "A metal's adatom takes a ligand from the terrace and desorbs (the element that it takes: I; the atoms of that element that it already has: 3; its other ligands, which are O atoms: 0; the atoms of that element on the cell's terrace: 4)", "what_changes": "the metal and its face", "here": "Mo on Mo(110)"}, {"series": "A metal's adatom takes a ligand from the terrace and desorbs (the metal and its face: Mo on Mo(110); the atoms of that element that it already has: 3; its other ligands, which are O atoms: 0; the atoms of that element on the cell's terrace: 4)", "what_changes": "the element that it takes", "here": "I"}, {"series": "A metal's adatom takes a ligand from the terrace and desorbs (the metal and its face: Mo on Mo(110); the element that it takes: I; its other ligands, which are O atoms: 0; the atoms of that element on the cell's terrace: 4)", "what_changes": "the atoms of that element that it already has", "here": 3}, {"series": "A metal's adatom takes a ligand from the terrace and desorbs (the metal and its face: Mo on Mo(110); the element that it takes: I; the atoms of that element that it already has: 3; its other ligands, which are O atoms: 0)", "what_changes": "the atoms of that element on the cell's terrace", "here": 4}], "method": {"slab": "The slab was cut from the bulk crystal, with 4 atomic layers. The lowest 2 are held at the bulk's places. For this record DFT relaxed all but the 32 held atoms of the slab's 72 (Mo₆₅I₇), in a periodic cell of 10.89 by 10.89 Å at 109° (1.12 nm²) that is 22.5 Å high.", "dft": "Plane-wave PAW DFT, with a cutoff of 510 eV (around which the plane waves fade out), a 3×3 mesh of k-points centred on Γ, Gaussian smearing of 0.2 eV and a dipole correction. Each gas is one molecule in a box, at the same cutoff. Structures were converged on r²SCAN+rVV10's own forces, to 0.03 eV/Å unless a doubt says otherwise, by our optimiser, in which a learned potential only chooses the next point. Each energy is then a single point with a search for lower electronic states, magnetic ones included. The values in rev-vdW-DF2 and RPBE are such single points on r²SCAN+rVV10's structures, and not those methods' own minima or saddles. RPBE has no dispersion term, so can put a state that dispersion binds, as it does a large adsorbed molecule, far too high. The values on a finer k-mesh are single points on the same structures.", "search": "Paths were searched with the potential PET-MAD (PET-MAD-S 1.6, learned from r²SCAN without spin), with D3(BJ) added. From 6 choices of reacting atoms it relaxed 384 poses with the bonds half made, tried to climb from 15 of them to saddles, and drove the bonds from 40 other starts, and found 22 paths, repeats included. The choices were of these sorts: with I pulled along the terrace; with I pulled off the terrace. 4 of the lowest paths were then tried in DFT. The record gives the lowest, preferring those without side reactions. Each saddle has a negative curvature in DFT, and was followed down on both sides. A lower path, or another reaction altogether, may exist. Beside those counts, a second search from 54 new starts, with another learned potential, offered DFT one further path. Lastly, a learned potential tried 8 hops, turns and uptakes, in search of a lower route, with any minima that the terrace's symmetry or an exchange of like atoms relates taken as one. That gave none.", "zero_point_terms": "They are harmonic, from the vibrations of 9 atoms at and around the reacting bonds, with all the others held.", "warnings": "The optimiser's points go through the program's interface for dynamics, which can warn of a trajectory's energy whenever the search jumps to an unrelated structure. A real change of electronic state at a given structure shows against its single point, and is then listed as a doubt."}, "known_errors": ["This sort of step hasn't been checked against measurements. In a related check of 14 measured bonds of H, O, Cl and I atoms to metals, r²SCAN+rVV10 overbound by a mean 12% (28% in the four with a halogen), where RPBE erred by 5%.", "In 25 such steps whose site and path were searched again, from other seeds and harder, the barrier moved by a mean 0.09 eV (16%). It fell by 0.1 to 0.2 eV in four, and rose by 0.1 to 0.5 eV in six. ", "Energies are electronic ones, extrapolated to no smearing, with no zero-point, thermal or entropy terms and no spin–orbit coupling. They hold for this slab and coverage, and the slab's size wasn't varied for this case.", "The adatom stands for one that a step edge, an ion or earlier etching has supplied, and the cost of making it isn't included. Real metals often etch through a thicker reacted layer, or as dimers and trimers, which weren't calculated."], "doubts": ["The leaving molecule has an open shell, for which semilocal DFT without spin–orbit coupling is less sure. That bears only on the energies to the gas."], "reacting_bonds": {"mechanism_searched": "The adatom binds one more I, which may also stay bound to the terrace. The path ends at the adsorbed MoI₄, if that has a minimum, and the desorption is then given only as an energy.", "bonds_to_form": ["Mo65–I69"], "bonds_free_to_break_or_stay": ["Mo52–I69", "Mo64–I69", "Mo63–I69"]}, "outcome": "One saddle was found on the path. The step's largest rise is from the path's end to the products apart. At the path's end the new ligand is on 3 terrace atoms.", "values": [{"quantity": "barrier", "definition": "The energy of the saddle less that of the surface before the step.", "eV": {"r²SCAN+rVV10": 0.22, "rev-vdW-DF2": 0.17, "RPBE": 0.15, "r²SCAN+rVV10 on a finer k-mesh": 0.23}, "agreement": "The slab's 2 methods with dispersion span 0.05 eV, or 23% of r²SCAN+rVV10's value.", "zero_point_term_to_add_eV": {"r²SCAN+rVV10": -0.01}}, {"quantity": "reverse barrier", "definition": "The energy of the saddle less that of the path's end.", "eV": {"r²SCAN+rVV10": 0.27, "rev-vdW-DF2": 0.21, "RPBE": 0.22, "r²SCAN+rVV10 on a finer k-mesh": 0.26}, "agreement": "The slab's 2 methods with dispersion span 0.06 eV, or 22% of r²SCAN+rVV10's value.", "zero_point_term_to_add_eV": {"r²SCAN+rVV10": -0.01}}, {"quantity": "largest rise", "definition": "Each method's own largest rise from one state to a later one, between the reactants and the products, among the states that it calculated. In r²SCAN+rVV10 it's from the path's end to the products apart.", "eV": {"r²SCAN+rVV10": 6.98, "rev-vdW-DF2": 6.74, "RPBE": 3.87, "r²SCAN+rVV10 on a finer k-mesh": 7.0}, "agreement": "The slab's 2 methods with dispersion span 0.24 eV, or 3% of r²SCAN+rVV10's value.", "zero_point_term_to_add_eV": {"r²SCAN+rVV10": -0.03}}, {"quantity": "reaction energy", "definition": "The energy of the products apart less that of the surface before the step. It's negative where the step releases energy. The surface after is the lowest of 3 relaxed forms.", "eV": {"r²SCAN+rVV10": 6.93, "rev-vdW-DF2": 6.7, "RPBE": 3.79, "r²SCAN+rVV10 on a finer k-mesh": 6.96}, "agreement": "The slab's 2 methods with dispersion agree on the sign, and span 0.23 eV, or 3% of r²SCAN+rVV10's value. RPBE, without dispersion, has the same sign as r²SCAN+rVV10.", "zero_point_term_to_add_eV": {"r²SCAN+rVV10": -0.03}}, {"quantity": "reaction energy before anything leaves", "definition": "The energy of the path's end less that of the surface before the step. The path's end may not be the adsorbed product's lowest form.", "eV": {"r²SCAN+rVV10": -0.05, "rev-vdW-DF2": -0.04, "RPBE": -0.08, "r²SCAN+rVV10 on a finer k-mesh": -0.04}, "agreement": "The slab's 2 methods with dispersion agree on the sign, and span 0.01 eV. RPBE, without dispersion, has the same sign as r²SCAN+rVV10.", "zero_point_term_to_add_eV": {"r²SCAN+rVV10": 0.0}}, {"quantity": "desorption energy of what leaves", "definition": "The energy of the products apart less that of the path's end. It includes the surface's relaxation afterwards, and no barrier to it was searched for. The path's end may not be the adsorbed product's lowest form.", "eV": {"r²SCAN+rVV10": 6.98, "rev-vdW-DF2": 6.74, "RPBE": 3.87, "r²SCAN+rVV10 on a finer k-mesh": 7.0}, "agreement": "The slab's 2 methods with dispersion agree on the sign, and span 0.24 eV, or 3% of r²SCAN+rVV10's value. RPBE, without dispersion, has the same sign as r²SCAN+rVV10.", "zero_point_term_to_add_eV": {"r²SCAN+rVV10": -0.03}}], "rate_constants": {"about": "log₁₀ of rates in s⁻¹ over one saddle at one site, by harmonic transition-state theory. Each takes its method's energies, and r²SCAN+rVV10's quantum vibrations of the atoms that the zero-point terms cover, with those under 50 cm⁻¹ raised to that. The spread is that of the methods with dispersion. It isn't the whole error, since tunnelling, other paths, anharmonic motion and the other atoms' entropy are left out. None is given where a barrier is too low for the theory, or from a molecule that the method binds by under 3kT. They haven't been checked against measurements, and aren't rates of growth or etching.", "tables": [{"of": "From the surface before the step over the saddle. The products lie above this saddle, so the whole step can be far slower.", "rates": [{"celsius": 25, "log10_per_second": {"r²SCAN+rVV10": 8.7, "rev-vdW-DF2": 9.5, "RPBE": 10.0}, "spread_in_decades": 0.8}, {"celsius": 250, "log10_per_second": {"r²SCAN+rVV10": 10.3, "rev-vdW-DF2": 10.8, "RPBE": 11.0}, "spread_in_decades": 0.5}, {"celsius": 600, "log10_per_second": {"r²SCAN+rVV10": 11.2, "rev-vdW-DF2": 11.4, "RPBE": 11.6}, "spread_in_decades": 0.2}]}, {"of": "Backwards from the path's end over the saddle.", "rates": [{"celsius": 25, "log10_per_second": {"r²SCAN+rVV10": 8.2, "rev-vdW-DF2": 9.1, "RPBE": 8.9}, "spread_in_decades": 0.9}, {"celsius": 250, "log10_per_second": {"r²SCAN+rVV10": 10.1, "rev-vdW-DF2": 10.6, "RPBE": 10.5}, "spread_in_decades": 0.5}, {"celsius": 600, "log10_per_second": {"r²SCAN+rVV10": 11.1, "rev-vdW-DF2": 11.4, "RPBE": 11.4}, "spread_in_decades": 0.3}]}]}, "notes": ["In the surface after the step the other adsorbed I atoms are in the lowest arrangement that was relaxed for this record, so the energies to the gas include their rearranging.", "A separate search found no form of the adsorbed product that lies more than 0.05 eV below the path's end in r²SCAN+rVV10."], "states": {"about": "All of these are r²SCAN+rVV10's, unless a key names another method. An atom's number is its place in the cell, and a bonded neighbour is any atom within about 1.3 times the sum of the covalent radii, which at a saddle can be a mere contact. Energies count from the surface before the step, with any arriving gas far away. An imaginary wavenumber is from DFT's curvature along a direction that the optimiser's model gave, so its size is a lower limit. Atoms' moments are Hirshfeld's. Where a molecule has no bound empty level, its LUMO is a state of its box. A d band's centre is taken from 10 eV below the Fermi level to 5 eV above. The dipole is the whole cell's, and is positive where its positive end is on top.", "in_order": [{"state": "the surface before the step", "is": "a minimum", "energy_eV": 0.0, "lengths_Å": {"Mo65–I69": 4.48, "Mo52–I69": 2.79, "Mo64–I69": 2.83, "Mo63–I69": 2.9}, "bonded_neighbours_Å": {"Mo52": "10 Mo at 2.63 to 3.16, I69 2.79", "Mo63": "10 Mo at 2.71 to 3.16, I69 2.90, I71 2.92", "Mo64": "10 Mo at 2.61 to 3.16, I69 2.83", "Mo65": "Mo49 2.35, Mo50 2.42, Mo54 3.11, Mo61 3.28, I66 2.73, I67 2.76, I68 3.22", "I69": "Mo52 2.79, Mo64 2.83, Mo63 2.90"}, "bader_charges_e": {"Mo52": 0.09, "Mo63": 0.17, "Mo64": 0.13, "Mo65": 0.42, "I69": -0.42}, "work_function_eV": 4.1, "d_band_centres_from_the_fermi_level_eV": {"Mo52": -0.49, "Mo63": -0.59, "Mo64": -0.5, "Mo65": -0.35}, "dipole_e_Å": 0.42}, {"state": "the path's start", "is": "a minimum", "energy_eV": 0.0, "lengths_Å": {"Mo65–I69": 4.48, "Mo52–I69": 2.79, "Mo64–I69": 2.83, "Mo63–I69": 2.9}}, {"state": "the saddle", "is": "a saddle", "energy_eV": 0.22, "lengths_Å": {"Mo65–I69": 3.8, "Mo52–I69": 2.75, "Mo64–I69": 2.87, "Mo63–I69": 3.64}, "angles_deg": {"Mo52–I69–Mo65": 86, "Mo64–I69–Mo65": 84, "Mo63–I69–Mo65": 129}, "imaginary_wavenumber_per_cm": 43, "bonded_neighbours_Å": {"Mo52": "10 Mo at 2.57 to 3.17, I69 2.75", "Mo63": "10 Mo at 2.64 to 3.14, I71 2.84", "Mo64": "10 Mo at 2.65 to 3.17, I69 2.87", "Mo65": "Mo49 2.38, Mo50 2.40, Mo54 3.19, Mo61 3.22, I66 2.75, I67 2.77, I68 3.19", "I69": "Mo52 2.75, Mo64 2.87"}, "bader_charges_e": {"Mo52": 0.1, "Mo63": 0.12, "Mo64": 0.12, "Mo65": 0.45, "I69": -0.43}, "work_function_eV": 4.18, "dipole_e_Å": 0.38}, {"state": "the path's end", "is": "a minimum", "energy_eV": -0.05, "lengths_Å": {"Mo65–I69": 3.06, "Mo52–I69": 2.8, "Mo64–I69": 2.98, "Mo63–I69": 4.25}, "bonded_neighbours_Å": {"Mo52": "10 Mo at 2.63 to 3.15, I69 2.80", "Mo63": "10 Mo at 2.63 to 3.18, I71 2.81", "Mo64": "10 Mo at 2.64 to 3.18, I69 2.98", "Mo65": "Mo50 2.43, Mo49 2.47, Mo61 3.16, Mo54 3.42, I66 2.78, I67 2.78, I68 2.94, I69 3.06", "I69": "Mo52 2.80, Mo49 2.91, Mo64 2.98, Mo65 3.06"}, "bader_charges_e": {"Mo52": 0.09, "Mo63": 0.08, "Mo64": 0.09, "Mo65": 0.5, "I69": -0.43}, "work_function_eV": 4.12, "dipole_e_Å": 0.41, "other_bonds_since_the_reactants": "Mo49–I69 and Mo59–I71 formed"}, {"state": "the surface after the step", "is": "a minimum", "bonded_neighbours_Å": {"Mo52": "10 Mo at 2.68 to 3.17, I71 2.84", "Mo63": "10 Mo at 2.64 to 3.14", "Mo64": "10 Mo at 2.65 to 3.16"}, "bader_charges_e": {"Mo52": 0.05, "Mo63": -0.05, "Mo64": -0.07}, "work_function_eV": 4.19, "dipole_e_Å": 0.39}, {"state": "the leaving gas", "is": "a molecule of MoI₄", "lengths_Å": {"Mo65–I69": 2.57}, "bonded_neighbours_Å": {"Mo65": "I66 2.57, I67 2.57, I69 2.57, I68 2.58", "I69": "Mo65 2.57"}, "bader_charges_e": {"Mo65": 1.22, "I69": -0.3}, "moments_muB": {"molecule": 2.0, "Mo65": 1.59}, "homo_lumo_gap_eV": {"r²SCAN+rVV10": 1.55}}]}, "structures": {"about": "Positions in Å of the reacting groups and the atoms that hold them, with the vacuum along +z. The minima and saddles are r²SCAN+rVV10's. The slab is periodic in its plane, so two bonded atoms may be printed a cell apart.", "the path's start": "Mo49 3.66 5.07 12.55; Mo50 2.74 7.75 12.69; Mo51 1.79 10.31 12.57; Mo52 4.57 2.53 12.61; Mo53 6.34 5.14 12.70; Mo54 5.47 7.68 12.65; Mo55 4.53 10.28 12.69; Mo61 0.93 5.15 12.72; Mo63 2.72 -0.02 12.72; Mo64 1.74 2.60 12.56; Mo65 3.40 6.31 14.53; I66 5.85 7.09 15.44; I67 1.09 5.20 15.57; I68 2.72 9.42 15.04; I69 3.14 1.85 14.90", "the saddle": "Mo49 3.63 5.07 12.61; Mo50 2.74 7.78 12.66; Mo51 1.76 10.34 12.57; Mo52 4.58 2.51 12.60; Mo53 6.33 5.14 12.66; Mo54 5.47 7.66 12.67; Mo55 4.54 10.28 12.67; Mo61 0.90 5.16 12.70; Mo63 2.72 -0.02 12.58; Mo64 1.78 2.58 12.59; Mo65 3.23 6.38 14.55; I66 5.69 7.15 15.51; I67 0.79 5.51 15.53; I68 2.70 9.49 15.01; I69 3.28 2.62 15.03", "the path's end": "Mo49 3.59 5.12 12.64; Mo50 2.73 7.76 12.65; Mo51 1.79 10.30 12.62; Mo52 4.59 2.53 12.59; Mo53 6.31 5.15 12.59; Mo54 5.44 7.67 12.70; Mo55 4.56 10.28 12.58; Mo61 0.85 5.13 12.67; Mo63 2.74 0.00 12.53; Mo64 1.83 2.60 12.59; Mo65 2.94 6.41 14.66; I66 5.42 7.27 15.57; I67 0.40 5.61 15.45; I68 2.24 9.21 15.17; I69 3.42 3.40 14.99"}, "run_times": ["search for an adatom's site with the learned potential PET-MAD and D3(BJ), 2 runs (72 atoms): 572 to 597 s each on 16 vCPUs (AMD EPYC).", "r²SCAN+rVV10 relaxation, with the learned potential PET-MAD choosing the steps, 10 runs (67 to 72 atoms): 178 to 774 s each on 16 vCPUs (AMD EPYC, AMD EPYC 9755, Intel Xeon).", "r²SCAN+rVV10 single point, with a search for lower electronic states, 13 runs (67 to 72 atoms): 442 to 3,257 s each on 16 vCPUs (AMD EPYC, Intel Xeon).", "r²SCAN+rVV10 relaxations of a molecule in the DFT code, from several shapes and spins (5 atoms): 2,479 s on 8 vCPUs (Intel Xeon).", "starts for a second search with the learned potential PET-MAD and D3(BJ), 2 runs (72 atoms): 221 to 222 s each on 8 vCPUs (AMD EPYC).", "searches for saddles and their ends with a learned potential, and not DFT, 6 runs (72 atoms): 1 to 54 s each on one shared H100.", "single points on a second search's paths with the learned potential PET-MAD and D3(BJ), 2 runs (72 atoms): 45 to 52 s each on 4 vCPUs (AMD EPYC).", "search for the step's paths with the learned potential PET-MAD and D3(BJ), 2 runs (72 atoms): 957 to 1,910 s each on 16 vCPUs (AMD EPYC, Intel Xeon).", "r²SCAN+rVV10 search for saddles and their ends in the DFT code, with the learned potential PET-MAD choosing the steps (72 atoms): 4,053 s on 16 vCPUs (AMD EPYC).", "relaxations with the learned potential PET-MAD and D3(BJ) (67 atoms): 368 s on 8 vCPUs (AMD EPYC).", "r²SCAN+rVV10 relaxation of a molecule in the DFT code, with the learned potential PET-MAD choosing the steps, 2 runs (5 atoms): 36 to 97 s each on 16 vCPUs (AMD EPYC, Intel Xeon).", "r²SCAN+rVV10 single point of a molecule in the DFT code, with a search for lower electronic states, 3 runs (5 atoms): 20 to 53 s each on 16 vCPUs (AMD EPYC, Intel Xeon).", "rev-vdW-DF2 single point of a molecule in the DFT code, with a search for lower electronic states (5 atoms): 44 s on 16 vCPUs (Intel Xeon).", "RPBE single point of a molecule in the DFT code, with a search for lower electronic states (5 atoms): 26 s on 16 vCPUs (Intel Xeon).", "rev-vdW-DF2 single point, with a search for lower electronic states, 2 runs (72 atoms): 283 to 326 s each on 16 vCPUs (AMD EPYC, Intel Xeon).", "RPBE single point, with a search for lower electronic states, 2 runs (72 atoms): 269 to 309 s each on 16 vCPUs (AMD EPYC, Intel Xeon).", "r²SCAN+rVV10 single point, with a search for lower electronic states, 2 runs (72 atoms): 551 to 1,343 s each on 32 vCPUs (AMD EPYC, Intel Xeon).", "rev-vdW-DF2 single points on 3 structures in the DFT code, with a search for lower electronic states (72 atoms): 928 s on 16 vCPUs (AMD EPYC).", "RPBE single points on 3 structures in the DFT code, with a search for lower electronic states (72 atoms): 1,135 s on 16 vCPUs (AMD EPYC).", "r²SCAN+rVV10 single points on 3 structures in the DFT code, with a search for lower electronic states (72 atoms): 3,983 s on 32 vCPUs (AMD EPYC 9755).", "r²SCAN+rVV10 force constants by finite differences in the DFT code, 5 runs (5 to 72 atoms): 126 to 2,272 s each on 16 vCPUs (AMD EPYC, Intel Xeon).", "relaxations with a learned potential, and not DFT (72 atoms): 1 s on one shared H100."]}